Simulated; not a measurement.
{"formula": "Ba2Ga2Al3", "space_group": "C2/m", "property": "electric field gradients and quadrupole couplings", "method": {"name": "r²SCAN", "program": "dft", "known_error": "In our tests on 74 crystals, 83 quadrupole couplings of various elements lay typically 10% from the measured ones, and within 25% four times in five, though small ones can be far off."}, "notes": ["The gradients are for atoms at rest. Vzz is the tensor's principal value of largest size. A coupling is the size of eQVzz/h, for the isotope's tabulated quadrupole moment Q (Stone, IAEA, INDC(NDS)-0833, 2021). A site's number counts its element's sites in the structure's order."], "caution": "Some of these results are doubtful; see the notes after them.", "structure": {"cell": {"a": 12.929, "b": 4.285, "c": 7.19, "beta": 101.04}, "sites": [["Ba", "4i", 0.3245, 0, 0.2653], ["Ga", "4i", 0.3963, 0, 0.8107], ["Al", "2a", 0, 0, 0], ["Al", "4i", 0.0569, 0, 0.3686]], "relaxed_in": "r²SCAN", "starting_structure": "a calculated one from the Alexandria database"}, "values": {"sites": {"Ba": {"Vzz_1e21_V_per_m2": -4.27, "asymmetry": 0.46, "isotope": "137Ba", "quadrupole_coupling_size_MHz": 24.4, "highest_NQR_line_MHz": 12.6}, "Ga": {"Vzz_1e21_V_per_m2": 7.72, "asymmetry": 0.04, "isotope": "69Ga", "quadrupole_coupling_size_MHz": 31.9, "highest_NQR_line_MHz": 16.0}, "Al1": {"Vzz_1e21_V_per_m2": -2.45, "asymmetry": 0.81, "Vzz_axis": "towards a neighbouring Al", "isotope": "27Al", "quadrupole_coupling_size_MHz": 8.69, "highest_NQR_line_MHz": 2.37}, "Al2": {"Vzz_1e21_V_per_m2": -0.91, "asymmetry": 0.1, "Vzz_axis": "towards a neighbouring Al", "isotope": "27Al", "quadrupole_coupling_size_MHz": 3.21, "highest_NQR_line_MHz": 0.961}}}, "ground_state": {"method": "r²SCAN", "program": "dft", "energy_above_hull_meV_per_atom": 77, "magnetic_order": "none"}, "notes_on_the_results": {"notes": ["By Löwdin's projections, Al1's p orbital along the axis of Vzz holds 0.74 electrons, and the two across it 0.67 each on average; Al2's p orbital along the axis of Vzz holds 0.75 electrons, and the two across it 0.72 each on average. These counts move charge from anions to cations, so they compare only between sites with like neighbours, and to about 0.03 electron. In our tests an imbalance of under 0.2 electron followed the gradient poorly.", "At Ba and Ga, a coarser mesh of k-points may change the gradient by up to a quarter, or by 0.04 × 10²¹ V/m² where it is small.", "Where the asymmetry is near 1, Vzz's sign and axis say little."]}, "run_times": {"this_property": ["r²SCAN single point with electric field gradients, 2 runs (7 atoms): 12 s (1,024 k-points) and 24 s (2,160 k-points) on 16 vCPUs (AMD EPYC).", "r²SCAN single point (7 atoms, 560 k-points): 6 s on 16 vCPUs (AMD EPYC).", "Together these used 11 vCPU-minutes."]}}